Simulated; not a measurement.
{"formula": "VSe2", "space_group": "P-3m1", "property": "relaxed structure and ground state", "method": {"name": "SCAN", "program": "VASP 6.6.1", "in_general": "The crystal is relaxed with density functional theory in VASP, a plane-wave PAW code, using SCAN, a meta-GGA functional, with spin. DFT starts from a learned potential's guess (PET-MAD or PET-OMat) where that lies near the starting structure, and from the starting structure too where the guess goes far. A few collinear magnetic orders are tried wherever a moment survives, and the relaxation keeps the starting symmetry unless such an order lowers it. All this is at 0 K, for perfectly ordered crystals, without zero-point energy, spin–orbit coupling, a Hubbard U or long-range dispersion forces. VASP gives the energies, forces and stresses, and our own optimiser moves the atoms and the cell, with the stress corrected for the finite cutoff.", "caveats": ["The ground state's runs didn't search the filling of the open d or f shell, so a state of lower energy, perhaps with a gap, may have been missed."]}, "caution": "Some of these results are doubtful; see the notes after them.", "structure": {"cell": {"a": 3.405, "c": 6.348}, "sites": [["V", "1a", 0, 0, 0], ["Se", "2d", "1/3", "2/3", 0.2415]], "relaxed_in": "SCAN", "starting_structure": "a calculated one from the Materials Project", "before_relaxation": {"space_group": "P-3m1", "cell": {"a": 3.426, "c": 6.35}, "sites": [["V", "1a", 0, 0, 0], ["Se", "2d", "1/3", "2/3", 0.2413]]}}, "values": {"volume_Å3_per_atom": 21.24, "density_g_per_cm3": 5.44, "formation_energy_eV_per_atom": -0.791, "band_gap_eV": 0.0, "magnetic_order": "ferromagnetic", "net_spin_moment_μB_per_formula_unit": 1.08, "largest_atomic_spin_moment_μB": 1.27}, "notes_on_the_results": {"notes": ["Relaxed VSe₂: space group P-3m1, 3 atoms in the primitive cell, 21.24 Å³ per atom, 5.44 g/cm³", "Neighbours: V has 6 Se at 2.49 Å [VSe₆ octahedron, angles 86 to 94°]. Se has 3 V at 2.49 Å. The shortest V–V distance is 3.40 Å.", "The strongest bonds, judged by their lengths, form layers, and the shortest contact between those is Se–Se at 3.83 Å.", "DFT ends in this structure both from the starting structure and from a learned potential's guess.", "Formation energy: −0.791 eV per atom, from bcc V (space group Im-3m, ferromagnetic in SCAN, unlike the real metal) and trigonal Se (space group P3_121).", "Magnetism: undecided, since the lowest states are too close to rank with confidence. One has opposed spins and no net moment, and the results here are for another, which is ferromagnetic, with a net moment of 1.08 μB per formula unit (μ₀M = 0.197 T). The moments within atomic spheres, whose radii are about 0.4 of each atom's shortest bond and so grow with it, are V 1.27, Se −0.15 μB.", "This is the lowest state found from nine collinear starts. On the structure relaxed from parallel spins, rougher runs with fewer k-points give the states these energies in meV per V, by the share of V–V pairs that are opposed: parallel, 0; none at 3.41 Å and all at 6.35 Å, +1.2; 2/3 at 3.41 Å and all at 6.35 Å, +45; 2/3 at 3.41 Å and none at 6.35 Å, +46. With each relaxed and with the full k-points, the best other state lies 1.9 meV per V higher. The list leaves out further states, from +49 up.", "Band gap (SCAN): none, so it is a metal. The density of states at the Fermi level, averaged over about 0.1 eV, is 0.47 per eV per atom. Its spin polarisation is 83%, in favour of the majority spin."]}, "run_times": {"this_calculation": ["VASP, SCAN single point, 10 runs (light settings): from 71 s (3 atoms, 72 k-points, spin-polarised) to 12 min (6 atoms, 288 k-points, spin-polarised) on 4 vCPUs (AMD EPYC), summing to 44 min.", "VASP, SCAN single point, 4 runs (12 atoms, 144 k-points, spin-polarised, light settings): 6.5 to 19 min each on 16 vCPUs, summing to 46 min.", "The learned potential PET-OMat, finite-difference Hessian to precondition DFT's relaxation, 10 runs: from 6 s (6 atoms) to 9 s (3 atoms) on 4 vCPUs (AMD EPYC), summing to 72 s.", "VASP, SCAN relaxation, 9 runs (spin-polarised): from 5.5 min (3 atoms, 375 k-points, 3 steps) to 42 min (12 atoms, 84 k-points, 7 steps) on 16 vCPUs, summing to 2.5 h.", "VASP, SCAN relaxation (12 atoms, 576 k-points, spin-polarised, 3 steps): 60 min on 32 vCPUs (AMD EPYC).", "VASP, SCAN single point with band energies (3 atoms, 2,304 k-points, bands at 202 k-points, spin-polarised): 5.8 min on 16 vCPUs (AMD EPYC).", "Together these used 89 vCPU-hours."]}}